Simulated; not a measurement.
{"formula": "RbUBr4", "space_group": "C2/c", "property": "magnetic ordering temperature, exchange couplings and magnons", "method": {"name": "r²SCAN+U (U = 1 eV on uranium) fit to collinear orders' energies, with a classical Monte Carlo", "program": "The DFT code and UppASD 6.0.2", "known_error": "Our tests had too few crystals with such spins to give its error."}, "notes": ["These values belong to the calculated collinear order, which may well not be the real one, and another order would have others.", "The couplings are from the energies of collinear orders, with the relaxed crystal held. 11 runs were made, in cells of up to 24 atoms. The k-meshes have 24 to 40 points.", "The Curie–Weiss temperature is much rougher than an ordering temperature, and can have the wrong sign where couplings compete.", "With the same couplings, quantum spins S would have mean-field and Curie–Weiss temperatures (S + 1)/S times as large as these classical ones.", "With a U the couplings and magnons may still be too strong. Classical spins order too low, which can hide that in the temperature.", "The remaining notes are on the crystal's structure and ground state.", "The ground state's moments on uranium are the spins alone, without the orbital moments that spin–orbit coupling brings. The real moments on uranium, and their order, may be quite different, or they may vanish.", "The ground state's two gaps alone don't show whether spin–orbit coupling has inverted the bands.", "In our tests on UO₂, CeO₂ and CeF₃, the gap in r²SCAN+U was about 1 to 3 eV too narrow (against the measured gaps in Chen and Kaltsoyannis, J. Phys. Chem. C 126, 11426, 2022; Lukens et al., Chemical Science, 2023; and Itoh et al., Journal of Luminescence, 2009).", "r²SCAN+U can choose the wrong magnetic order, or give one to a crystal that really has none."], "caution": "Some of these results are doubtful; see the notes after them.", "values": {"curie_temperature_K": null}, "structure": {"cell": {"a": 8.743, "b": 14.674, "c": 7.111, "beta": 103.76}, "sites": [["Rb", "4e", 0, 0.1413, 0.25], ["U", "4e", 0, 0.4987, 0.25], ["Br", "8f", 0.0927, 0.3415, 0.5299], ["Br", "8f", 0.2236, 0.0556, 0.9216]], "relaxed_in": "r²SCAN+U (U = 1 eV on uranium)", "starting_structure": "a calculated one from the Alexandria database"}, "ground_state": {"method": "r²SCAN+U", "program": "dft", "energy_above_hull_meV_per_atom": 71, "magnetic_order": "ferromagnetic", "kind_of_order_is_decided_in_this_method": false}, "notes_on_the_results": {"notes": ["Because of the f moments of U, none of the figures below is given as a value.", "They are fitted to E = −Σ J e·e over pairs of unit vectors, so a positive J favours parallel spins. There are 3 couplings, out to 8.5 Å, which take in those of longer bonds. Of the couplings, 1 is too small to tell from none, and taken as none. The fit misses the energies by 1.9 meV per spin, where those energies span 94 meV per spin. So large a misfit could hide weak couplings that matter, so the results are rough. The spins are U 3.0 μB, by the orders' net moments. Spin–orbit coupling is left out, and the functional describes the f moments of U badly, so what follows may be far from the truth.", "The chief couplings in meV, each with the first atom's number of such neighbours: U–U +45.8 (2 at 3.56 Å), +8.8 (2 at 7.11 Å).", "All of one atom's couplings add up to: U +109 meV.", "In the model this order is stable against every small turn, so no spiral, canting or other order lies lower.", "In a classical Monte Carlo (UppASD) it orders at 14 K, against 422 K in mean field. Its couplings of over a twentieth of the strongest join the spins only into chains. The Monte Carlo's figure then rests on what little holds the order together, and on the shape of the sample that was simulated, so it isn't given as a value. Whether and where the real crystal orders would also depend on quantum fluctuations and on the anisotropy, which is left out. The Curie–Weiss temperature is +422 K for these classical spins.", "Magnons, by UppASD's linear spin-wave theory without anisotropy: their band is 122 meV wide, and some spins twist almost freely, at least in one direction, so no stiffness is given for the long waves.", "The remaining notes are on the crystal's structure and ground state.", "The magnetic order is undecided, since the lowest states are too close to rank with confidence."]}, "run_times": {"this_property": ["r²SCAN+U single point, 9 runs (24 atoms, 24 k-points, spin-polarised): 60 s to 2.3 min each on 16 vCPUs (Intel Xeon), summing to 14 min.", "r²SCAN+U single point, 2 runs (12 atoms, 40 k-points, spin-polarised): 89 s to 3.0 min each on 4 vCPUs (Intel Xeon).", "UppASD, classical Heisenberg Monte Carlo temperature scan with the model's ground state and spin waves (2 spins and 4 couplings per cell, supercells of some thousands of spins): 15 s on 16 vCPUs (Intel Xeon).", "Together these used 4.2 vCPU-hours."]}}